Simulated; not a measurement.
{"formula": "TlSbS2", "space_group": "P-1", "property": "relaxed structure and ground state", "method": {"name": "PBE", "program": "VASP 6.6.1", "in_general": "The crystal is relaxed with density functional theory in VASP, a plane-wave PAW code, using PBE, a GGA functional, with spin. DFT starts from a learned potential's guess (PET-MAD or PET-OMat) where that lies near the starting structure, and from the starting structure too where the guess goes far. A few collinear magnetic orders are tried wherever a moment survives, and the relaxation keeps the starting symmetry unless such an order lowers it. All this is at 0 K, for perfectly ordered crystals, without zero-point energy, spin–orbit coupling, a Hubbard U or long-range dispersion forces. VASP gives the energies, forces and stresses, and our own optimiser moves the atoms and the cell, with the stress corrected for the finite cutoff.", "caveats": ["Spin–orbit coupling, which is left out, may narrow this gap. In our tests on 202 insulators with thallium, pooled over methods from PBE and r²SCAN to hybrids and G₀W₀, it took 0.15 eV off the gap in the median, and up to 1.0."]}, "values": {"volume_Å3_per_atom": 29.52, "density_g_per_cm3": 5.49, "formation_energy_eV_per_atom": -0.338, "band_gap_eV": 1.41, "least_direct_gap_eV": 1.43, "magnetic_order": "none"}, "structure": {"cell": {"a": 6.345, "b": 6.995, "c": 11.969, "alpha": 104.76, "beta": 96.66, "gamma": 109.46}, "sites": [["Tl", "2i", 0.0919, 0.2879, 0.1761], ["Tl", "2i", 0.3819, 0.7272, 0.5697], ["Sb", "2i", 0.1396, 0.2074, 0.6687], ["Sb", "2i", 0.434, 0.79, 0.0773], ["S", "2i", 0.0886, 0.1758, 0.4084], ["S", "2i", 0.1809, 0.2296, 0.8938], ["S", "2i", 0.4658, 0.8183, 0.8587], ["S", "2i", 0.4681, 0.7925, 0.319]], "relaxed_in": "PBE", "starting_structure": "a measured one from the Crystallography Open Database", "before_relaxation": {"space_group": "P-1", "cell": {"a": 6.123, "b": 6.293, "c": 11.838, "alpha": 101.34, "beta": 98.39, "gamma": 103.21}, "sites": [["Tl", "2i", 0.0616, 0.3084, 0.1619], ["Tl", "2i", 0.3944, 0.7154, 0.582], ["Sb", "2i", 0.0961, 0.2163, 0.6583], ["Sb", "2i", 0.4641, 0.7844, 0.093], ["S", "2i", 0.088, 0.18, 0.4044], ["S", "2i", 0.132, 0.221, 0.8806], ["S", "2i", 0.485, 0.811, 0.8603], ["S", "2i", 0.499, 0.778, 0.3231]]}}, "measured": ["Measured at an unlisted temperature: a = 6.123 Å, b = 6.293 Å, c = 11.838 Å, α = 101.34°, β = 98.39° and γ = 103.21° (Rey et al., Acta Crystallographica C, 1983; COD 9007704). The relaxed volume is 10.7% larger. In the measured cell, the relaxed fractional coordinates put the farthest atom 0.30 Å from its measured place. One Tl atom's nearest Tl in the measured crystal lies at 3.61 Å, and in the relaxed one those two lie 4.02 Å apart. Either the calculation or the measurement may be at fault, since published coordinates are often much less sure than the cell."], "notes_on_the_results": {"notes": ["Relaxed TlSbS₂: space group P-1, 16 atoms in the primitive cell, 29.52 Å³ per atom, 5.49 g/cm³", "Neighbours: Tl1 and Tl2 have 6 S at 3.04 to 3.56 Å. Sb1 has 4 S (3 at 2.44 to 2.63 and 1 at 3.04 Å) [SbS₄, with angles of 84 to 179°]. Sb2 has 4 S (2 at 2.48, 1 at 2.70 and 1 at 2.87 Å) [SbS₄, all to one side, with angles of 84 to 172°]. S1 has 2 Sb at 2.44 and 3.04 Å and 4 Tl at 3.08 to 3.56 Å. S2 has 2 Sb at 2.48 and 2.63 Å (97° apart) and 2 Tl at 3.28 and 3.43 Å. S3 has 2 Sb at 2.48 and 2.70 Å (93° apart) and 3 Tl (1 at 3.18, 1 at 3.30 and 1 at 3.32 Å). S4 has 2 Sb at 2.48 and 2.87 Å and 3 Tl (1 at 3.04, 1 at 3.23 and 1 at 3.38 Å). The shortest Sb–Sb distance is 3.78 Å and Tl–Sb 3.99 Å.", "DFT ends in this structure both from the starting structure and from a learned potential's guess.", "Formation energy: −0.338 eV per atom, from hcp Tl (space group P6_3/mmc), rhombohedral Sb (space group R-3m) and orthorhombic S₈ (space group Fddd).", "Magnetism: no moments survive from a start with parallel spins.", "Band gap (PBE): 1.41 eV, indirect, from the zone-boundary point k = (0.5, 0, 0) to a point near k = (0.45, −0.31, 0.21). The least direct gap is 1.43 eV, at the zone-boundary point k = (0.5, 0, 0). Spin–orbit coupling, which is left out, may narrow this gap. In our tests on 202 insulators with thallium, pooled over methods from PBE and r²SCAN to hybrids and G₀W₀, it took 0.15 eV off the gap in the median, and up to 1.0. Here k is in the reciprocal axes of the conventional cell."]}, "run_times": {"this_calculation": ["VASP, PBE single point, 2 runs (16 atoms, 18 k-points, spin-polarised, light settings): 78 to 80 s each on 32 vCPUs.", "The learned potential PET-OMat, finite-difference Hessian to precondition DFT's relaxation, 6 runs (16 atoms): 10 to 15 s each on 4 vCPUs (AMD EPYC), summing to 76 s.", "VASP, PBE relaxation, 6 runs (16 atoms): from 3.9 min (18 k-points, 3 steps) to 15 min (18 k-points, 12 steps) on 32 vCPUs, summing to 55 min.", "VASP, PBE single point with band energies (16 atoms, 24 k-points, bands at 210 k-points): 27 min on 32 vCPUs (AMD EPYC).", "Together these used 45 vCPU-hours."]}}